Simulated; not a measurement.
{"series": "Ions by the loss of NMe2 from M(NMe2)3, in the gas", "what_changes": "the central atom, M", "about": "These values are gathered from the members' own records, and the series may have further members that aren't given here. A pair of members is compared in the methods that have both. The methods disagree on it if two put it in opposite orders, each by more than any stated margin, and it's otherwise too close to tell if one is within that margin. Signs are counted likewise. A percentage is null where the mean size is within the margin. Agreement between methods doesn't show that they're right.", "quantities": [{"quantity": "the threshold at 0 K of dissociative attachment, with the electron on what is lost, in eV", "methods_and_checks": ["A threshold is the least energy that an electron has to bring for the parts at rest, with no barrier or resonance calculated, and a negative one means that the step gives out energy. Single points in PySCF, in a triple-zeta basis with diffuse functions (quadruple zeta for CCSD(T)), on ωB97X-D3(BJ) structures, with a shared spin–orbit shift and, unless the value is vertical, zero-point energy. A member may never have been made. Each ion has the lowest form that any start reached. Other isomers weren't searched for, and may lie lower. Thresholds of attachment aren't checked against measurements."], "members": [{"member": "e⁻ + Sc(NMe2)3 → Sc(NMe2)2 + NMe2⁻", "ωB97M-V": 3.29, "PBE0-D3(BJ)": 3.17, "r²SCAN-D4": 3.09, "B2GP-PLYP-D3(BJ)": 3.32}, {"member": "e⁻ + Y(NMe2)3 → Y(NMe2)2 + NMe2⁻", "ωB97M-V": 3.1, "PBE0-D3(BJ)": 2.94, "r²SCAN-D4": 2.87, "B2GP-PLYP-D3(BJ)": 3.08}, {"member": "e⁻ + La(NMe2)3 → La(NMe2)2 + NMe2⁻", "ωB97M-V": 3.0, "PBE0-D3(BJ)": 2.85, "r²SCAN-D4": 2.75, "B2GP-PLYP-D3(BJ)": 2.96}, {"member": "e⁻ + Ti(NMe2)3 → Ti(NMe2)2 + NMe2⁻", "ωB97M-V": 3.1, "PBE0-D3(BJ)": 3.04, "r²SCAN-D4": 3.01, "B2GP-PLYP-D3(BJ)": 3.2}, {"member": "e⁻ + Zr(NMe2)3 → Zr(NMe2)2 + NMe2⁻", "note": "The methods disagree on the spin of Zr(NMe2)2: the triplet is lower in r²SCAN-D4, by up to 0.03 eV. The relaxed Zr(NMe2)2 is taken as the singlet in every method. In ωB97M-V, Zr(NMe2)2 is a mixture of spins (⟨S²⟩ is 0.52, against 0.00 for a pure singlet), and no energy is corrected for that.", "ωB97M-V": 3.38, "PBE0-D3(BJ)": 3.4, "r²SCAN-D4": 3.31, "B2GP-PLYP-D3(BJ)": 3.55}, {"member": "e⁻ + Hf(NMe2)3 → Hf(NMe2)2 + NMe2⁻", "ωB97M-V": 3.16, "PBE0-D3(BJ)": 3.35, "r²SCAN-D4": 3.52, "B2GP-PLYP-D3(BJ)": 3.33}, {"member": "e⁻ + V(NMe2)3 → V(NMe2)2 + NMe2⁻", "ωB97M-V": 2.57, "PBE0-D3(BJ)": 2.57, "r²SCAN-D4": 2.62, "B2GP-PLYP-D3(BJ)": 2.73}, {"member": "e⁻ + Nb(NMe2)3 → Nb(NMe2)2 + NMe2⁻", "ωB97M-V": 2.91, "PBE0-D3(BJ)": 2.85, "r²SCAN-D4": 2.77, "B2GP-PLYP-D3(BJ)": 3.02}, {"member": "e⁻ + Ta(NMe2)3 → Ta(NMe2)2 + NMe2⁻", "ωB97M-V": 3.21, "PBE0-D3(BJ)": 3.25, "r²SCAN-D4": 3.26, "B2GP-PLYP-D3(BJ)": 3.39}, {"member": "e⁻ + Mo(NMe2)3 → Mo(NMe2)2 + NMe2⁻", "ωB97M-V": 2.67, "PBE0-D3(BJ)": 2.67, "r²SCAN-D4": 2.56, "B2GP-PLYP-D3(BJ)": 2.79}, {"member": "e⁻ + Ru(NMe2)3 → Ru(NMe2)2 + NMe2⁻", "ωB97M-V": 2.49, "PBE0-D3(BJ)": 2.59, "r²SCAN-D4": 2.56, "B2GP-PLYP-D3(BJ)": 2.72}, {"member": "e⁻ + Rh(NMe2)3 → Rh(NMe2)2 + NMe2⁻", "ωB97M-V": 1.8, "PBE0-D3(BJ)": 2.0, "r²SCAN-D4": 2.15, "B2GP-PLYP-D3(BJ)": 2.28}, {"member": "e⁻ + Ir(NMe2)3 → Ir(NMe2)2 + NMe2⁻", "ωB97M-V": 2.43, "PBE0-D3(BJ)": 2.55, "r²SCAN-D4": 2.5, "B2GP-PLYP-D3(BJ)": 2.69}, {"member": "e⁻ + Al(NMe2)3 → Al(NMe2)2 + NMe2⁻", "ωB97M-V": 3.61, "PBE0-D3(BJ)": 3.35, "r²SCAN-D4": 3.23, "B2GP-PLYP-D3(BJ)": 3.51, "CCSD(T)": 3.51}, {"member": "e⁻ + Ga(NMe2)3 → Ga(NMe2)2 + NMe2⁻", "ωB97M-V": 2.71, "PBE0-D3(BJ)": 2.6, "r²SCAN-D4": 2.44, "B2GP-PLYP-D3(BJ)": 2.75}, {"member": "e⁻ + In(NMe2)3 → In(NMe2)2 + NMe2⁻", "ωB97M-V": 1.9, "PBE0-D3(BJ)": 1.74, "r²SCAN-D4": 1.49, "B2GP-PLYP-D3(BJ)": 1.88}, {"member": "e⁻ + Si(NMe2)3 → Si(NMe2)2 + NMe2⁻", "ωB97M-V": 1.41, "PBE0-D3(BJ)": 1.64, "r²SCAN-D4": 1.63, "B2GP-PLYP-D3(BJ)": 1.56}, {"member": "e⁻ + Ge(NMe2)3 → Ge(NMe2)2 + NMe2⁻", "ωB97M-V": 0.53, "PBE0-D3(BJ)": 0.66, "r²SCAN-D4": 0.64, "B2GP-PLYP-D3(BJ)": 0.62}, {"member": "e⁻ + Sn(NMe2)3 → Sn(NMe2)2 + NMe2⁻", "ωB97M-V": 0.31, "PBE0-D3(BJ)": 0.41, "r²SCAN-D4": 0.42, "B2GP-PLYP-D3(BJ)": 0.32}, {"member": "e⁻ + P(NMe2)3 → P(NMe2)2 + NMe2⁻", "ωB97M-V": 2.5, "PBE0-D3(BJ)": 2.38, "r²SCAN-D4": 2.19, "B2GP-PLYP-D3(BJ)": 2.45, "CCSD(T)": 2.5}, {"member": "e⁻ + As(NMe2)3 → As(NMe2)2 + NMe2⁻", "ωB97M-V": 1.97, "PBE0-D3(BJ)": 1.91, "r²SCAN-D4": 1.75, "B2GP-PLYP-D3(BJ)": 1.99, "CCSD(T)": 2.03}, {"member": "e⁻ + Sb(NMe2)3 → Sb(NMe2)2 + NMe2⁻", "ωB97M-V": 1.86, "PBE0-D3(BJ)": 1.81, "r²SCAN-D4": 1.67, "B2GP-PLYP-D3(BJ)": 1.9, "CCSD(T)": 1.92}, {"member": "e⁻ + Bi(NMe2)3 → Bi(NMe2)2 + NMe2⁻", "ωB97M-V": 1.46, "PBE0-D3(BJ)": 1.44, "r²SCAN-D4": 1.32, "B2GP-PLYP-D3(BJ)": 1.52, "CCSD(T)": 1.49}], "agreement": {"margin": 0.05, "all methods": {"on_each_member's_sign": {"agree": 23, "disagree": 0}, "on_each_pair's_order": {"agree": 224, "disagree": 16, "too_close_to_tell": 13}}, "PBE0-D3(BJ) against ωB97M-V": {"on_each_member's_sign": {"agree": 23, "disagree": 0}, "on_each_pair's_order": {"agree": 231, "disagree": 6, "too_close_to_tell": 16}, "mean_difference": -0.0087, "mean_absolute_difference_as_percent_of_the_mean_size": 4.4, "mean_absolute_difference_in_changes_between_members_as_percent_of_their_mean_size": 15.4}, "r²SCAN-D4 against ωB97M-V": {"on_each_member's_sign": {"agree": 23, "disagree": 0}, "on_each_pair's_order": {"agree": 227, "disagree": 14, "too_close_to_tell": 12}, "mean_difference": -0.0704, "mean_absolute_difference_as_percent_of_the_mean_size": 7.9, "mean_absolute_difference_in_changes_between_members_as_percent_of_their_mean_size": 25.0}, "B2GP-PLYP-D3(BJ) against ωB97M-V": {"on_each_member's_sign": {"agree": 23, "disagree": 0}, "on_each_pair's_order": {"agree": 234, "disagree": 6, "too_close_to_tell": 13}, "mean_difference": 0.0952, "mean_absolute_difference_as_percent_of_the_mean_size": 4.8, "mean_absolute_difference_in_changes_between_members_as_percent_of_their_mean_size": 13.9}, "CCSD(T) against ωB97M-V": {"on_each_member's_sign": {"agree": 5, "disagree": 0}, "on_each_pair's_order": {"agree": 10, "disagree": 0}, "mean_difference": 0.01, "mean_absolute_difference_as_percent_of_the_mean_size": 2.2, "mean_absolute_difference_in_changes_between_members_as_percent_of_their_mean_size": 7.7}}}, {"quantity": "the threshold at 0 K of dissociative ionisation, in eV", "methods_and_checks": ["A threshold is the least energy that an electron has to bring for the parts at rest, with no barrier or resonance calculated, and a negative one means that the step gives out energy. Single points in PySCF, in a triple-zeta basis with diffuse functions (quadruple zeta for CCSD(T)), on ωB97X-D3(BJ) structures, with a shared spin–orbit shift and, unless the value is vertical, zero-point energy. A member may never have been made. Each ion has the lowest form that any start reached. Other isomers weren't searched for, and may lie lower. The check that follows covers only the members that are marked as within it. On 16 measured thresholds of dissociative ionisation (of halomethanes, three hydrides and three carbonyls), ωB97M-V is off by a mean of 0.25 eV (2.1%), which passes the limit of 3% that was set beforehand, as do its trends."], "members": [{"member": "e⁻ + Sc(NMe2)3 → Sc(NMe2)2⁺ + NMe2 + 2 e⁻", "ωB97M-V": 9.02, "PBE0-D3(BJ)": 8.86, "r²SCAN-D4": 8.71, "B2GP-PLYP-D3(BJ)": 9.09}, {"member": "e⁻ + Y(NMe2)3 → Y(NMe2)2⁺ + NMe2 + 2 e⁻", "ωB97M-V": 8.69, "PBE0-D3(BJ)": 8.51, "r²SCAN-D4": 8.4, "B2GP-PLYP-D3(BJ)": 8.71}, {"member": "e⁻ + La(NMe2)3 → La(NMe2)2⁺ + NMe2 + 2 e⁻", "ωB97M-V": 8.0, "PBE0-D3(BJ)": 7.87, "r²SCAN-D4": 7.75, "B2GP-PLYP-D3(BJ)": 8.04}, {"member": "e⁻ + Ti(NMe2)3 → Ti(NMe2)2⁺ + NMe2 + 2 e⁻", "ωB97M-V": 9.27, "PBE0-D3(BJ)": 9.16, "r²SCAN-D4": 9.18, "B2GP-PLYP-D3(BJ)": 9.32}, {"member": "e⁻ + Zr(NMe2)3 → Zr(NMe2)2⁺ + NMe2 + 2 e⁻", "ωB97M-V": 9.33, "PBE0-D3(BJ)": 9.2, "r²SCAN-D4": 9.14, "B2GP-PLYP-D3(BJ)": 9.34}, {"member": "e⁻ + Hf(NMe2)3 → Hf(NMe2)2⁺ + NMe2 + 2 e⁻", "ωB97M-V": 9.5, "PBE0-D3(BJ)": 9.36, "r²SCAN-D4": 9.36, "B2GP-PLYP-D3(BJ)": 9.51}, {"member": "e⁻ + V(NMe2)3 → V(NMe2)2⁺ + NMe2 + 2 e⁻", "note": "In the reference determinant of B2GP-PLYP-D3(BJ), V(NMe2)2⁺ is a mixture of spins (⟨S²⟩ is 2.20, against 2.00 for a pure triplet), which makes B2GP-PLYP-D3(BJ) less sure.", "ωB97M-V": 9.13, "PBE0-D3(BJ)": 8.97, "r²SCAN-D4": 8.82, "B2GP-PLYP-D3(BJ)": 9.07}, {"member": "e⁻ + Nb(NMe2)3 → Nb(NMe2)2⁺ + NMe2 + 2 e⁻", "ωB97M-V": 9.02, "PBE0-D3(BJ)": 8.86, "r²SCAN-D4": 8.71, "B2GP-PLYP-D3(BJ)": 8.97}, {"member": "e⁻ + Ta(NMe2)3 → Ta(NMe2)2⁺ + NMe2 + 2 e⁻", "note": "The methods disagree on the spin of Ta(NMe2)2⁺: the triplet is lower in PBE0-D3(BJ) and r²SCAN-D4, by up to 0.04 eV. The relaxed Ta(NMe2)2⁺ is taken as the singlet in every method. In ωB97M-V, Ta(NMe2)2⁺ is a mixture of spins (⟨S²⟩ is 0.69, against 0.00 for a pure singlet), and no energy is corrected for that.", "ωB97M-V": 9.45, "PBE0-D3(BJ)": 9.24, "r²SCAN-D4": 9.11, "B2GP-PLYP-D3(BJ)": 9.57}, {"member": "e⁻ + Mo(NMe2)3 → Mo(NMe2)2⁺ + NMe2 + 2 e⁻", "ωB97M-V": 8.98, "PBE0-D3(BJ)": 8.85, "r²SCAN-D4": 8.65, "B2GP-PLYP-D3(BJ)": 8.93}, {"member": "e⁻ + Ru(NMe2)3 → Ru(NMe2)2⁺ + NMe2 + 2 e⁻", "note": "In the reference determinant of B2GP-PLYP-D3(BJ), Ru(NMe2)2⁺ is a mixture of spins (⟨S²⟩ is 0.95, against 0.75 for a pure doublet), which makes B2GP-PLYP-D3(BJ) less sure.", "ωB97M-V": 9.36, "PBE0-D3(BJ)": 9.27, "r²SCAN-D4": 9.17, "B2GP-PLYP-D3(BJ)": 9.42}, {"member": "e⁻ + Rh(NMe2)3 → Rh(NMe2)2⁺ + NMe2 + 2 e⁻", "note": "The methods disagree on the spin of Rh(NMe2)2⁺: the triplet is lower in B2GP-PLYP-D3(BJ), by up to 0.07 eV. The relaxed Rh(NMe2)2⁺ is taken as the singlet in every method. The double hybrid lies 0.84 eV outside the other functionals' range for this value. Either side may be wrong, as where one determinant describes a species badly. Its own record has more doubts.", "ωB97M-V": 9.03, "PBE0-D3(BJ)": 8.99, "r²SCAN-D4": 9.03, "B2GP-PLYP-D3(BJ)": 9.88}, {"member": "e⁻ + Ir(NMe2)3 → Ir(NMe2)2⁺ + NMe2 + 2 e⁻", "note": "The singlet of Ir(NMe2)2⁺ lies too close to its triplet to be sure of its spin.", "ωB97M-V": 10.02, "PBE0-D3(BJ)": 9.92, "r²SCAN-D4": 9.83, "B2GP-PLYP-D3(BJ)": 10.3}, {"member": "e⁻ + Al(NMe2)3 → Al(NMe2)2⁺ + NMe2 + 2 e⁻", "ωB97M-V": 10.22, "PBE0-D3(BJ)": 10.11, "r²SCAN-D4": 10.06, "B2GP-PLYP-D3(BJ)": 10.18, "CCSD(T)": 10.29}, {"member": "e⁻ + Ga(NMe2)3 → Ga(NMe2)2⁺ + NMe2 + 2 e⁻", "ωB97M-V": 9.37, "PBE0-D3(BJ)": 9.23, "r²SCAN-D4": 9.17, "B2GP-PLYP-D3(BJ)": 9.35}, {"member": "e⁻ + In(NMe2)3 → In(NMe2)2⁺ + NMe2 + 2 e⁻", "note": "The methods disagree on the spin of In(NMe2)2⁺: the triplet is lower in r²SCAN-D4, by up to 0.07 eV. The relaxed In(NMe2)2⁺ is taken as the singlet in every method.", "ωB97M-V": 8.74, "PBE0-D3(BJ)": 8.54, "r²SCAN-D4": 8.44, "B2GP-PLYP-D3(BJ)": 8.67}, {"member": "e⁻ + Si(NMe2)3 → Si(NMe2)2⁺ + NMe2 + 2 e⁻", "ωB97M-V": 9.44, "PBE0-D3(BJ)": 9.38, "r²SCAN-D4": 9.26, "B2GP-PLYP-D3(BJ)": 9.4}, {"member": "e⁻ + Ge(NMe2)3 → Ge(NMe2)2⁺ + NMe2 + 2 e⁻", "ωB97M-V": 8.34, "PBE0-D3(BJ)": 8.26, "r²SCAN-D4": 8.15, "B2GP-PLYP-D3(BJ)": 8.4}, {"member": "e⁻ + Sn(NMe2)3 → Sn(NMe2)2⁺ + NMe2 + 2 e⁻", "ωB97M-V": 7.9, "PBE0-D3(BJ)": 7.77, "r²SCAN-D4": 7.72, "B2GP-PLYP-D3(BJ)": 7.85}, {"member": "e⁻ + P(NMe2)3 → P(NMe2)2⁺ + NMe2 + 2 e⁻", "ωB97M-V": 8.4, "PBE0-D3(BJ)": 8.33, "r²SCAN-D4": 8.13, "B2GP-PLYP-D3(BJ)": 8.31, "CCSD(T)": 8.44}, {"member": "e⁻ + As(NMe2)3 → As(NMe2)2⁺ + NMe2 + 2 e⁻", "ωB97M-V": 8.29, "PBE0-D3(BJ)": 8.16, "r²SCAN-D4": 7.96, "B2GP-PLYP-D3(BJ)": 8.18, "CCSD(T)": 8.31}, {"member": "e⁻ + Sb(NMe2)3 → Sb(NMe2)2⁺ + NMe2 + 2 e⁻", "ωB97M-V": 8.39, "PBE0-D3(BJ)": 8.21, "r²SCAN-D4": 8.02, "B2GP-PLYP-D3(BJ)": 8.24, "CCSD(T)": 8.37}, {"member": "e⁻ + Bi(NMe2)3 → Bi(NMe2)2⁺ + NMe2 + 2 e⁻", "ωB97M-V": 8.14, "PBE0-D3(BJ)": 7.94, "r²SCAN-D4": 7.78, "B2GP-PLYP-D3(BJ)": 7.97, "CCSD(T)": 8.06}], "agreement": {"margin": 0.05, "all methods": {"on_each_member's_sign": {"agree": 23, "disagree": 0}, "on_each_pair's_order": {"agree": 214, "disagree": 16, "too_close_to_tell": 23}}, "PBE0-D3(BJ) against ωB97M-V": {"on_each_member's_sign": {"agree": 23, "disagree": 0}, "on_each_pair's_order": {"agree": 231, "disagree": 0, "too_close_to_tell": 22}, "mean_difference": -0.132, "mean_absolute_difference_as_percent_of_the_mean_size": 1.5, "mean_absolute_difference_in_changes_between_members_as_percent_of_their_mean_size": 7.5}, "r²SCAN-D4 against ωB97M-V": {"on_each_member's_sign": {"agree": 23, "disagree": 0}, "on_each_pair's_order": {"agree": 227, "disagree": 4, "too_close_to_tell": 22}, "mean_difference": -0.238, "mean_absolute_difference_as_percent_of_the_mean_size": 2.7, "mean_absolute_difference_in_changes_between_members_as_percent_of_their_mean_size": 14.9}, "B2GP-PLYP-D3(BJ) against ωB97M-V": {"on_each_member's_sign": {"agree": 23, "disagree": 0}, "on_each_pair's_order": {"agree": 222, "disagree": 11, "too_close_to_tell": 20}, "mean_difference": 0.0291, "mean_absolute_difference_as_percent_of_the_mean_size": 1.2, "mean_absolute_difference_in_changes_between_members_as_percent_of_their_mean_size": 24.1}, "CCSD(T) against ωB97M-V": {"on_each_member's_sign": {"agree": 5, "disagree": 0}, "on_each_pair's_order": {"agree": 9, "disagree": 0, "too_close_to_tell": 1}, "mean_difference": 0.006, "mean_absolute_difference_as_percent_of_the_mean_size": 0.5, "mean_absolute_difference_in_changes_between_members_as_percent_of_their_mean_size": 8.4}}}, {"quantity": "the threshold at 0 K of dissociative attachment, with the electron on what remains, in eV", "methods_and_checks": ["A threshold is the least energy that an electron has to bring for the parts at rest, with no barrier or resonance calculated, and a negative one means that the step gives out energy. Single points in PySCF, in a triple-zeta basis with diffuse functions (quadruple zeta for CCSD(T)), on ωB97X-D3(BJ) structures, with a shared spin–orbit shift and, unless the value is vertical, zero-point energy. A member may never have been made. Each ion has the lowest form that any start reached. Other isomers weren't searched for, and may lie lower. Thresholds of attachment aren't checked against measurements."], "members": [{"member": "e⁻ + Sc(NMe2)3 → Sc(NMe2)2⁻ + NMe2", "ωB97M-V": 3.14, "PBE0-D3(BJ)": 3.08, "r²SCAN-D4": 3.06, "B2GP-PLYP-D3(BJ)": 3.22}, {"member": "e⁻ + Y(NMe2)3 → Y(NMe2)2⁻ + NMe2", "ωB97M-V": 2.81, "PBE0-D3(BJ)": 2.72, "r²SCAN-D4": 2.69, "B2GP-PLYP-D3(BJ)": 2.85}, {"member": "e⁻ + La(NMe2)3 → La(NMe2)2⁻ + NMe2", "ωB97M-V": 2.87, "PBE0-D3(BJ)": 2.73, "r²SCAN-D4": 2.71, "B2GP-PLYP-D3(BJ)": 2.85}, {"member": "e⁻ + Ti(NMe2)3 → Ti(NMe2)2⁻ + NMe2", "note": "In the reference determinant of B2GP-PLYP-D3(BJ), Ti(NMe2)2⁻ is a mixture of spins (⟨S²⟩ is 1.41, against 0.75 for a pure doublet), which makes B2GP-PLYP-D3(BJ) less sure.", "ωB97M-V": 3.17, "PBE0-D3(BJ)": 3.19, "r²SCAN-D4": 3.22, "B2GP-PLYP-D3(BJ)": 3.49}, {"member": "e⁻ + Zr(NMe2)3 → Zr(NMe2)2⁻ + NMe2", "note": "In the reference determinant of B2GP-PLYP-D3(BJ), Zr(NMe2)2⁻ is a mixture of spins (⟨S²⟩ is 0.98, against 0.75 for a pure doublet), which makes B2GP-PLYP-D3(BJ) less sure.", "ωB97M-V": 3.49, "PBE0-D3(BJ)": 3.48, "r²SCAN-D4": 3.4, "B2GP-PLYP-D3(BJ)": 3.69}, {"member": "e⁻ + Hf(NMe2)3 → Hf(NMe2)2⁻ + NMe2", "ωB97M-V": 3.72, "PBE0-D3(BJ)": 3.66, "r²SCAN-D4": 3.67, "B2GP-PLYP-D3(BJ)": 3.85}, {"member": "e⁻ + V(NMe2)3 → V(NMe2)2⁻ + NMe2", "note": "The triplet of V(NMe2)2⁻ lies too close to its quintet to be sure of its spin.", "ωB97M-V": 2.72, "PBE0-D3(BJ)": 2.59, "r²SCAN-D4": 2.72, "B2GP-PLYP-D3(BJ)": 2.91}, {"member": "e⁻ + Nb(NMe2)3 → Nb(NMe2)2⁻ + NMe2", "note": "In the reference determinant of B2GP-PLYP-D3(BJ), Nb(NMe2)2⁻ is a mixture of spins (⟨S²⟩ is 2.59, against 2.00 for a pure triplet), which makes B2GP-PLYP-D3(BJ) less sure.", "ωB97M-V": 3.02, "PBE0-D3(BJ)": 3.1, "r²SCAN-D4": 3.04, "B2GP-PLYP-D3(BJ)": 3.34}, {"member": "e⁻ + Ta(NMe2)3 → Ta(NMe2)2⁻ + NMe2", "note": "In the reference determinant of B2GP-PLYP-D3(BJ), Ta(NMe2)2⁻ is a mixture of spins (⟨S²⟩ is 2.29, against 2.00 for a pure triplet), which makes B2GP-PLYP-D3(BJ) less sure.", "ωB97M-V": 3.58, "PBE0-D3(BJ)": 3.52, "r²SCAN-D4": 3.5, "B2GP-PLYP-D3(BJ)": 3.91}, {"member": "e⁻ + Mo(NMe2)3 → Mo(NMe2)2⁻ + NMe2", "note": "In the reference determinant of B2GP-PLYP-D3(BJ), Mo(NMe2)2⁻ is a mixture of spins (⟨S²⟩ is 4.14, against 3.75 for a pure quartet), which makes B2GP-PLYP-D3(BJ) less sure.", "ωB97M-V": 2.55, "PBE0-D3(BJ)": 2.76, "r²SCAN-D4": 2.7, "B2GP-PLYP-D3(BJ)": 2.84}, {"member": "e⁻ + Ru(NMe2)3 → Ru(NMe2)2⁻ + NMe2", "note": "The methods disagree on the spin of Ru(NMe2)2⁻: the doublet is lower in B2GP-PLYP-D3(BJ), by up to 0.06 eV. The relaxed Ru(NMe2)2⁻ is taken as the quartet in every method.", "ωB97M-V": 1.98, "PBE0-D3(BJ)": 2.17, "r²SCAN-D4": 2.16, "B2GP-PLYP-D3(BJ)": 2.33}, {"member": "e⁻ + Rh(NMe2)3 → Rh(NMe2)2⁻ + NMe2", "note": "The methods disagree on the spin of Rh(NMe2)2⁻: the triplet is lower in ωB97M-V, by up to 0.03 eV. The relaxed Rh(NMe2)2⁻ is taken as the singlet in every method. In ωB97M-V, Rh(NMe2)2⁻ is a mixture of spins (⟨S²⟩ is 0.53, against 0.00 for a pure singlet), and no energy is corrected for that.", "ωB97M-V": 1.21, "PBE0-D3(BJ)": 1.44, "r²SCAN-D4": 1.55, "B2GP-PLYP-D3(BJ)": 1.88}, {"member": "e⁻ + Ir(NMe2)3 → Ir(NMe2)2⁻ + NMe2", "ωB97M-V": 1.85, "PBE0-D3(BJ)": 1.95, "r²SCAN-D4": 1.95, "B2GP-PLYP-D3(BJ)": 2.03}, {"member": "e⁻ + Al(NMe2)3 → Al(NMe2)2⁻ + NMe2", "ωB97M-V": 2.79, "PBE0-D3(BJ)": 2.65, "r²SCAN-D4": 2.59, "B2GP-PLYP-D3(BJ)": 2.9, "CCSD(T)": 2.8}, {"member": "e⁻ + Ga(NMe2)3 → Ga(NMe2)2⁻ + NMe2", "ωB97M-V": 1.49, "PBE0-D3(BJ)": 1.44, "r²SCAN-D4": 1.28, "B2GP-PLYP-D3(BJ)": 1.64}, {"member": "e⁻ + In(NMe2)3 → In(NMe2)2⁻ + NMe2", "ωB97M-V": 0.32, "PBE0-D3(BJ)": 0.21, "r²SCAN-D4": 0.0, "B2GP-PLYP-D3(BJ)": 0.34}, {"member": "e⁻ + Ge(NMe2)3 → Ge(NMe2)2⁻ + NMe2", "ωB97M-V": 0.97, "PBE0-D3(BJ)": 0.94, "r²SCAN-D4": 0.86, "B2GP-PLYP-D3(BJ)": 1.08}, {"member": "e⁻ + Sn(NMe2)3 → Sn(NMe2)2⁻ + NMe2", "ωB97M-V": 0.32, "PBE0-D3(BJ)": 0.31, "r²SCAN-D4": 0.28, "B2GP-PLYP-D3(BJ)": 0.39}, {"member": "e⁻ + P(NMe2)3 → P(NMe2)2⁻ + NMe2", "ωB97M-V": 2.37, "PBE0-D3(BJ)": 2.27, "r²SCAN-D4": 2.11, "B2GP-PLYP-D3(BJ)": 2.39, "CCSD(T)": 2.37}, {"member": "e⁻ + As(NMe2)3 → As(NMe2)2⁻ + NMe2", "ωB97M-V": 1.57, "PBE0-D3(BJ)": 1.53, "r²SCAN-D4": 1.39, "B2GP-PLYP-D3(BJ)": 1.66, "CCSD(T)": 1.64}, {"member": "e⁻ + Sb(NMe2)3 → Sb(NMe2)2⁻ + NMe2", "ωB97M-V": 1.2, "PBE0-D3(BJ)": 1.18, "r²SCAN-D4": 1.08, "B2GP-PLYP-D3(BJ)": 1.32, "CCSD(T)": 1.28}, {"member": "e⁻ + Bi(NMe2)3 → Bi(NMe2)2⁻ + NMe2", "ωB97M-V": 0.58, "PBE0-D3(BJ)": 0.6, "r²SCAN-D4": 0.53, "B2GP-PLYP-D3(BJ)": 0.73, "CCSD(T)": 0.65}], "agreement": {"margin": 0.05, "all methods": {"on_each_member's_sign": {"agree": 21, "disagree": 0, "too_close_to_tell": 1}, "on_each_pair's_order": {"agree": 211, "disagree": 9, "too_close_to_tell": 11}}, "PBE0-D3(BJ) against ωB97M-V": {"on_each_member's_sign": {"agree": 22, "disagree": 0}, "on_each_pair's_order": {"agree": 219, "disagree": 2, "too_close_to_tell": 10}, "mean_difference": -0.00909, "mean_absolute_difference_as_percent_of_the_mean_size": 4.0, "mean_absolute_difference_in_changes_between_members_as_percent_of_their_mean_size": 9.7}, "r²SCAN-D4 against ωB97M-V": {"on_each_member's_sign": {"agree": 21, "disagree": 0, "too_close_to_tell": 1}, "on_each_pair's_order": {"agree": 215, "disagree": 4, "too_close_to_tell": 12}, "mean_difference": -0.0559, "mean_absolute_difference_as_percent_of_the_mean_size": 6.1, "mean_absolute_difference_in_changes_between_members_as_percent_of_their_mean_size": 13.8}, "B2GP-PLYP-D3(BJ) against ωB97M-V": {"on_each_member's_sign": {"agree": 22, "disagree": 0}, "on_each_pair's_order": {"agree": 215, "disagree": 6, "too_close_to_tell": 10}, "mean_difference": 0.178, "mean_absolute_difference_as_percent_of_the_mean_size": 8.3, "mean_absolute_difference_in_changes_between_members_as_percent_of_their_mean_size": 13.1}, "CCSD(T) against ωB97M-V": {"on_each_member's_sign": {"agree": 5, "disagree": 0}, "on_each_pair's_order": {"agree": 10, "disagree": 0}, "mean_difference": 0.046, "mean_absolute_difference_as_percent_of_the_mean_size": 2.7, "mean_absolute_difference_in_changes_between_members_as_percent_of_their_mean_size": 3.9}}}]}